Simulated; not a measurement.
{"formula": "Lu2Hf2O7", "space_group": "C2/m", "property": "phonon spectrum", "method": {"name": "harmonic phonons by finite displacements in r²SCAN", "program": "The DFT code for the forces and phonopy 4.13 for the interpolation, with our own scripts for the force constants and sums", "known_error": "In our tests of r²SCAN on insulators without moments, the highest optical frequency at Γ, without any longitudinal shift, was typically 1.3% from the measured one (91 crystals) and the entropy at 298 K 1.2% (62), with nine in ten within about 6 and 4%, but one soft polar mode was 30% too low."}, "notes": ["The force constants are from frozen waves at 6 distinct wavevectors, on a superlattice that is at least 11 Å across.", "The LO–TO splitting is from Born charges and ε∞ found by perturbation theory with r²SCAN.", "The optical frequencies at Γ are without the shift of the longitudinal modes.", "The sums over the modes are given whether or not the crystal survives to each temperature, and leave out anharmonicity and thermal expansion.", "An instability between the calculated wavevectors could be missed, as could a weak one to a uniform strain.", "The Debye temperature is that of a Debye spectrum with the same mean frequency, and can lie far from the usual one, which rests on the sound waves.", "Wavevectors q are in the reciprocal axes of the conventional cell. After ≡ comes the shortest equivalent one.", "The values leave out spin–orbit coupling.", "The remaining notes are on the crystal's structure and ground state.", "The gap in r²SCAN is typically 20 to 30% too narrow, by our tests.", "With spin–orbit coupling a gap in r²SCAN is usually too narrow, so it needn't be nearer the real one than the gap without."], "caution": "Some of these results are doubtful; see the notes after them.", "structure": {"cell": {"a": 6.805, "b": 9.298, "c": 5.509, "beta": 100.06}, "sites": [["Lu", "4g", 0, 0.31, 0], ["Hf", "4i", 0.2572, 0, 0.3985], ["O", "2c", 0, 0, 0.5], ["O", "4i", 0.4415, 0, 0.733], ["O", "8j", 0.2315, 0.1759, 0.1989]], "relaxed_in": "r²SCAN", "starting_structure": "a calculated one from the Alexandria database"}, "values": {"has_imaginary_modes": false, "highest_frequency_cm-1": 946, "optical_frequencies_at_gamma_cm-1": [59, 104, 113, 122, 130, 130, 148, 178, 192, 200, 205, 245, 246, 257, 277, 326, 328, 337, 354, 376, 408, 455, 491, 511, 604, 639, 656, 678, 777, 880], "highest_longitudinal_frequency_at_gamma_cm-1": 946, "frequencies_at_zone_boundary_cm-1": {"q = (1/2, 1/2, 0)": [34, 66, 81, 94, 106, 117, 117, 133, 136, 148, 167, 177, 214, 219, 228, 230, 250, 271, 336, 339, 349, 381, 410, 413, 444, 492, 560, 602, 657, 660, 732, 761, 928], "q = (0, 0, 1/2)": [37, 49, 74, 79, 110, 110, 112, 133, 161, 165, 166, 168, 191, 223, 230, 237, 243, 310, 313, 316, 339, 351, 431, 433, 436, 463, 572, 621, 645, 675, 743, 775, 885], "q = (1, 0, 1/2) ≡ (0, 1, 1/2)": [48, 66, 81, 84, 98, 104, 128, 128, 131, 139, 143, 196, 203, 211, 214, 249, 254, 291, 343, 344, 369, 383, 432, 438, 446, 459, 557, 561, 604, 690, 746, 772, 886], "q = (1/2, 1/2, 1/2)": [62, 73, 74, 100, 100, 112, 118, 130, 152, 156, 160, 174, 194, 215, 221, 229, 264, 294, 325, 331, 372, 381, 425, 434, 439, 468, 557, 569, 628, 711, 723, 759, 911], "q = (1, 0, 0) ≡ (0, 1, 0)": [70, 73, 84, 89, 91, 115, 131, 132, 143, 154, 168, 170, 195, 222, 238, 239, 253, 274, 302, 310, 395, 398, 402, 415, 452, 455, 537, 606, 638, 695, 757, 767, 887]}, "dispersion_cm-1": {"(ζ, 0, 0)": {"ζ = 0": [0, 0, 0, 59, 104, 113, 122, 130, 131, 148, 178, 192, 200, 205, 246, 249, 257, 277, 326, 337, 354, 363, 408, 448, 455, 491, 591, 604, 639, 667, 678, 777, 941], "ζ = 1/2*": [65, 66, 70, 92, 101, 109, 114, 128, 137, 140, 177, 189, 204, 216, 220, 247, 259, 261, 328, 345, 348, 384, 413, 427, 456, 477, 556, 617, 625, 678, 721, 766, 932], "ζ = 1": [70, 73, 84, 89, 91, 115, 131, 132, 143, 154, 168, 170, 195, 222, 238, 239, 253, 274, 302, 310, 395, 398, 402, 415, 452, 455, 537, 606, 638, 695, 757, 767, 887]}, "(0, ζ, 0)": {"ζ = 0": [0, 0, 0, 59, 104, 113, 130, 130, 133, 148, 178, 196, 200, 206, 245, 246, 257, 277, 327, 337, 354, 357, 376, 408, 455, 511, 531, 604, 656, 678, 765, 777, 880], "ζ = 1/2*": [34, 38, 61, 91, 101, 113, 125, 135, 146, 149, 165, 182, 197, 225, 233, 245, 248, 278, 313, 324, 369, 380, 386, 412, 450, 500, 521, 623, 630, 690, 761, 772, 884], "ζ = 1": [70, 73, 84, 89, 91, 115, 131, 132, 143, 154, 168, 170, 195, 222, 238, 239, 253, 274, 302, 310, 395, 398, 402, 415, 452, 455, 537, 606, 638, 695, 757, 767, 887]}, "(0, 0, ζ)": {"ζ = 0": [0, 0, 0, 59, 109, 113, 122, 130, 138, 148, 178, 192, 200, 205, 246, 257, 267, 277, 326, 334, 337, 354, 382, 408, 455, 491, 600, 604, 639, 678, 746, 777, 883], "ζ = 1/4*": [21, 40, 57, 65, 101, 107, 130, 134, 146, 147, 175, 184, 201, 214, 235, 245, 250, 299, 320, 327, 343, 345, 404, 417, 449, 481, 582, 617, 642, 677, 745, 776, 884], "ζ = 1/2": [37, 49, 74, 79, 110, 110, 112, 133, 161, 165, 166, 168, 191, 223, 230, 237, 243, 310, 313, 316, 339, 351, 431, 433, 436, 463, 572, 621, 645, 675, 743, 775, 885]}}, "density_of_states": {"bin_width_cm-1": 50, "percent_of_modes": [2, 11, 16, 9, 10, 6, 7, 6, 8, 4, 2, 3, 4, 3, 3, 4, 0, 1, 2]}, "mean_frequency_cm-1": 328, "mean_frequency_by_element_cm-1": {"Lu": 137, "Hf": 177, "O": 426}, "debye_temperature_of_the_mean_frequency_K": 630, "widest_gap_cm-1": 103, "branch_groups": [{"branches": 32, "range_cm-1": [0, 777], "kinetic_energy_percent": {"O": 63, "Hf": 19, "Lu": 19}}, {"branches": 1, "range_cm-1": [880, 946], "kinetic_energy_percent": {"O": 98}}], "zero_point_energy_meV_per_atom": 61.0, "vibrational_free_energy_meV_per_atom": {"50 K": 61, "100 K": 58, "200 K": 46, "298 K": 26, "600 K": -74, "1000 K": -261}, "vibrational_entropy_J_per_K_mol_atoms": {"50 K": 2.3, "100 K": 7.2, "200 K": 16.2, "298 K": 23.4, "600 K": 38.6, "1000 K": 50.8}, "isochoric_heat_capacity_J_per_K_mol_atoms": {"50 K": 4.5, "100 K": 9.8, "200 K": 16.3, "298 K": 19.6, "600 K": 23.2, "1000 K": 24.3}, "isochoric_specific_heat_at_298_K_J_per_g_K": 0.264, "mean_on_site_force_constant_N_per_m": {"Lu": 249, "Hf": 517, "O": 217}, "rms_displacement_along_one_axis_at_298_K_Å": null, "rms_displacement_along_one_axis_at_0_K_Å": null, "rms_displacement_by_axis_at_298_K_Å": null}, "ground_state": {"method": "r²SCAN", "program": "dft", "energy_above_hull_meV_per_atom": 129, "magnetic_order": "none"}, "notes_on_the_results": {"notes": ["No mode is imaginary at the wavevectors that were calculated. Between them the interpolation dips to 6i cm⁻¹ in a few modes, which is probably its own error.", "The zone's boundary is listed only where a wave doubles the cell. The softest mode there has 46% of its kinetic energy on Hf, 43% on Lu and 10% on O.", "The displacements are unsettled and may be far off, and the sums at 50 to 200 K are less sure than the rest, since they rest on the longest waves, which the interpolation makes too soft.", "The dispersion's lines are in the reciprocal axes of the conventional cell, and run from Γ up to the wave that doubles the primitive cell. A point with * is interpolated, which is least sure for the lowest branches, and can make a real mode imaginary. At ζ = 0 the longitudinal modes have their shift for that direction. Here the interpolation may well make the lowest modes too soft.", "The remaining notes are on the crystal's structure and ground state.", "Another structure of this formula, one built by analogy in space group Fd-3m, lies 42 meV per atom below the crystal."]}, "run_times": {"this_property": ["r²SCAN single point, 90 runs: from 14 s (11 atoms, 4×4×4 k-mesh) to 49 s (22 atoms, 32 k-points) on 4 vCPUs (AMD EPYC), summing to 52 min.", "r²SCAN DFPT permittivity and Born charges with their ground state (11 atoms, 60 k-points, further k-points of its own for the field's response): 18 s on 16 vCPUs (AMD EPYC).", "phonopy, phonon spectrum and thermal properties from given force constants (11 atoms): 4 s on 4 vCPUs (AMD EPYC).", "phonopy, phonon density of states from given force constants (11 atoms): 3 s on 4 vCPUs (AMD EPYC).", "phonopy, phonon dispersion from given force constants (11 atoms): 2 s on 4 vCPUs (AMD EPYC).", "Together these used 3.5 vCPU-hours."]}}